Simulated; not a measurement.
{"formula": "Ca5Mg2Al", "space_group": "Pbam", "property": "electric field gradients and quadrupole couplings", "method": {"name": "r²SCAN", "program": "dft", "known_error": "In our tests on 74 crystals, 83 quadrupole couplings of various elements lay typically 10% from the measured ones, and within 25% four times in five, though small ones can be far off."}, "notes": ["The gradients are for atoms at rest. Vzz is the tensor's principal value of largest size. A coupling is the size of eQVzz/h, for the isotope's tabulated quadrupole moment Q (Stone, IAEA, INDC(NDS)-0833, 2021). A site's number counts its element's sites in the structure's order."], "caution": "Some of these results are doubtful; see the notes after them.", "structure": {"cell": {"a": 7.052, "b": 13.596, "c": 5.448}, "sites": [["Ca", "2a", 0, 0, 0], ["Ca", "4g", 0.1172, 0.2752, 0], ["Ca", "4h", 0.1628, 0.6031, 0.5], ["Mg", "4h", 0.149, 0.8665, 0.5], ["Al", "2c", 0, 0.5, 0]], "relaxed_in": "r²SCAN", "starting_structure": "a calculated one from the Alexandria database"}, "values": {"sites": {"Ca1": {"Vzz_1e21_V_per_m2": -0.74, "asymmetry": 0.95, "isotope": "43Ca", "quadrupole_coupling_size_MHz": 0.73, "highest_NQR_line_MHz": 0.141}, "Ca2": {"Vzz_1e21_V_per_m2": -1.36, "asymmetry": 0.39, "isotope": "43Ca", "quadrupole_coupling_size_MHz": 1.34, "highest_NQR_line_MHz": 0.282}, "Ca3": {"Vzz_1e21_V_per_m2": -0.59, "asymmetry": 0.91, "isotope": "43Ca", "quadrupole_coupling_size_MHz": 0.586, "highest_NQR_line_MHz": 0.114}, "Mg": {"Vzz_1e21_V_per_m2": 0.23, "asymmetry": 0.31, "isotope": "25Mg", "quadrupole_coupling_size_MHz": 1.13, "highest_NQR_line_MHz": 0.333}, "Al": {"Vzz_1e21_V_per_m2": 1.4, "asymmetry": 0.13, "Vzz_axis": "at 52° to its shortest bond (to Ca)", "isotope": "27Al", "quadrupole_coupling_size_MHz": 4.98, "highest_NQR_line_MHz": 1.49}}}, "ground_state": {"method": "r²SCAN", "program": "dft", "energy_above_hull_meV_per_atom": 55, "magnetic_order": "none"}, "notes_on_the_results": {"notes": ["Among the atoms of Al, Vzz lies along 2 different directions.", "By Löwdin's projections, Al's p orbital along the axis of Vzz holds 0.94 electrons, and the two across it 1.02 each on average. These counts move charge from anions to cations, so they compare only between sites with like neighbours, and to about 0.03 electron. In our tests an imbalance of under 0.2 electron followed the gradient poorly.", "At Ca1, Ca2, Ca3 and Mg, a coarser mesh of k-points may change the gradient by up to a quarter, or by 0.04 × 10²¹ V/m² where it is small.", "Where the asymmetry is near 1, Vzz's sign and axis say little."]}, "run_times": {"this_property": ["r²SCAN single point with electric field gradients, 2 runs (16 atoms): 10 s (180 k-points) and 20 s (378 k-points) on 16 vCPUs (AMD EPYC).", "r²SCAN single point (16 atoms, 180 k-points): 16 s on 16 vCPUs (AMD EPYC).", "Together these used 12 vCPU-minutes."]}}